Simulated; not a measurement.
{"formula": "Ag2IrF7", "space_group": "C2/c", "property": "band gap", "method": {"name": "HSE06, without phonons or spin–orbit coupling, but for the values that name the coupling", "program": "dft", "known_error": "We have no test on such crystals, and in our tests on nine compounds of Pd, Pt or Ir without moments, none an oxide, fluoride or chloride, HSE06 missed the measured gap by 0.3 eV on average, either way."}, "notes": ["If this gap lies between the filled and the empty d levels of Ir, excitations within that shell can absorb light far below it.", "HSE06's band edges were sought on its k-mesh, at points where the ground state's bands lie at or near their edges, and where its own levels pointed to a narrower gap. So a place that symmetry doesn't fix is usually taken from those bands, and is only rough.", "The change that spin–orbit coupling makes to the gap is from HSE06 made self-consistent with it.", "Coordinates of k are in the reciprocal axes of the conventional cell."], "structure": {"cell": {"a": 13.072, "b": 6.235, "c": 9.018, "beta": 131.13}, "sites": [["Ag", "8f", 0.1931, 0.0799, 0.2747], ["Ir", "4e", 0, 0.6238, 0.25], ["F", "4e", 0, 0.9335, 0.25], ["F", "8f", 0.0944, 0.3537, 0.0314], ["F", "8f", 0.1178, 0.3688, 0.361], ["F", "8f", 0.1594, 0.3005, 0.7852]], "relaxed_in": "r²SCAN", "starting_structure": "a calculated one from the Alexandria database"}, "values": {"band_gap_eV": 2.54, "gap_type": "indirect", "valence_top_at": "near k = (0.52, 0.01, 0.12)", "conduction_bottom_at": "Γ", "least_direct_gap_eV": 2.57, "least_direct_gap_at": "near k = (0.23, 0, 0.13)", "band_gap_with_spin_orbit_eV": 2.56, "least_direct_gap_with_spin_orbit_eV": 2.59}, "ground_state": {"method": "r²SCAN", "program": "dft", "energy_above_hull_meV_per_atom": 70, "band_gap_eV": 1.18, "band_gap_with_spin_orbit_eV": 1.19, "magnetic_order": "none"}, "run_times": {"this_property": ["HSE06 single point with band energies, 2 runs (20 atoms): 22 s (18 k-points, bands at 3 k-points) and 33 s (75 k-points, bands at 9 k-points) on 16 vCPUs (AMD EPYC).", "HSE06+SOC single point with band energies (20 atoms, 18 k-points, bands at 3 k-points): 1.7 min on 32 vCPUs (AMD EPYC).", "Together these used 70 vCPU-minutes."]}}